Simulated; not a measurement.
{"formula": "Fe2Co7Ni", "space_group": "C2/m", "property": "electric field gradients and quadrupole couplings", "method": {"name": "r²SCAN", "program": "our DFT code", "known_error": "In our tests on 74 crystals, none a known magnet or with a U, 83 quadrupole couplings lay typically 10% from the measured ones, but small ones can be far off, and in four salts with nearly degenerate d orbitals Fe's Mössbauer splittings were mostly 1.6 to 3 times too large."}, "notes": ["The gradients are for atoms at rest. Vzz is the tensor's principal value of largest size. A coupling is the size of eQVzz/h, for the isotope's tabulated quadrupole moment Q (Stone, IAEA, INDC(NDS)-0833, 2021). A site's number counts its element's sites in the structure's order.", "The gradient at Ni is less sure than the known error says. In our repeats of gradients over 0.3 × 10²¹ V/m² that passed our other checks, our DFT code's and VASP's sizes differed by over a quarter at 17 of 48 sites of Ni and 12 of 44 of Ir, against 4% of all others.", "The gradients are those of the magnetic state, whose order, uneven filling of the orbitals or slight distortion can give a site a gradient or an asymmetry that the structure's symmetry forbids. Where it makes a site's atoms differ, the largest is given. An NQR line leaves out the hyperfine field of that order, which would split it.", "The remaining notes are on the crystal's structure and ground state.", "r²SCAN puts the magnetic metals Cr, Fe and Co too low in energy beside many of their compounds, so one that has been made can seem unstable, most of all where that element is among its competing phases.", "r²SCAN can give a metal moments that are too large, or that the real one lacks, and can choose the wrong order."], "caution": "Some of these results are doubtful; see the notes after them.", "structure": {"cell": {"a": 13.071, "b": 2.495, "c": 7.012, "beta": 105.77}, "sites": [["Fe", "4i", 0.198, 0, 0.1083], ["Co", "2a", 0, 0, 0], ["Co", "4i", 0.1978, 0, 0.5902], ["Co", "4i", 0.3988, 0, 0.2052], ["Co", "4i", 0.4053, 0, 0.6967], ["Ni", "2c", 0, 0, 0.5]], "relaxed_in": "r²SCAN", "starting_structure": "a calculated one from the Alexandria database"}, "values": {"sites": {"Fe": {"Vzz_1e21_V_per_m2": -1.34, "asymmetry": 0.09}, "Co1": {"Vzz_1e21_V_per_m2": -1.88, "asymmetry": 0.18, "Vzz_axis": "at 49° to its shortest bond (to Co)", "isotope": "59Co", "quadrupole_coupling_size_MHz": 19.1, "highest_NQR_line_MHz": 4.07}, "Co2": {"Vzz_1e21_V_per_m2": 2.48, "asymmetry": 0.86, "Vzz_axis": "at 35° to its shortest bond (to Co)", "isotope": "59Co", "quadrupole_coupling_size_MHz": 25.2, "highest_NQR_line_MHz": 4.97}, "Co3": {"Vzz_1e21_V_per_m2": 0.78, "asymmetry": 0.94, "Vzz_axis": "along b (towards a neighbouring Co)", "isotope": "59Co", "quadrupole_coupling_size_MHz": 7.94, "highest_NQR_line_MHz": 1.54}, "Co4": {"Vzz_1e21_V_per_m2": 1.06, "asymmetry": 0.49, "Vzz_axis": "at 74° to its shortest bond (to Ni)", "isotope": "59Co", "quadrupole_coupling_size_MHz": 10.8, "highest_NQR_line_MHz": 2.26}, "Ni": {"Vzz_1e21_V_per_m2": -0.98, "asymmetry": 0.47, "isotope": "61Ni", "quadrupole_coupling_size_MHz": 3.82, "highest_NQR_line_MHz": 1.98}}}, "ground_state": {"method": "r²SCAN", "program": "our DFT code", "energy_above_hull_meV_per_atom": 106, "magnetic_order": "ferromagnetic"}, "notes_on_the_results": {"notes": ["By Löwdin's projections, Co1's d orbitals hold 7.77 electrons, and dxy + dx²−y² − (dxz + dyz)/2 − dz² is −0.07, with z along the axis of Vzz; Co2's d orbitals hold 7.77 electrons, and dxy + dx²−y² − (dxz + dyz)/2 − dz² is +0.09, with z along the axis of Vzz; Co4's d orbitals hold 7.76 electrons, and dxy + dx²−y² − (dxz + dyz)/2 − dz² is +0.03, with z along the axis of Vzz. These counts move charge from anions to cations, so they compare only between sites with like neighbours, and to about 0.03 electron. A positive imbalance makes Vzz more positive, but uneven p orbitals, which aren't counted, often outweigh it.", "At Fe and Ni, a coarser mesh of k-points may change the gradient by up to a quarter, or by 0.04 × 10²¹ V/m² where it is small.", "Where the asymmetry is near 1, Vzz's sign and axis say little."]}, "run_times": {"this_property": ["Our DFT code, r²SCAN single point with electric field gradients, 2 runs (10 atoms, spin-polarised): 4.0 min (1,875 k-points) and 12 min (3,840 k-points) on 16 vCPUs (Intel Xeon).", "Our DFT code, r²SCAN single point (10 atoms, 875 k-points, spin-polarised): 87 s on 16 vCPUs (Intel Xeon).", "Together these used 4.6 vCPU-hours."]}}